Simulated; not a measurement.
{"formula": "AgIr2O6", "space_group": "P-31m", "property": "magnetic ordering temperature, exchange couplings and magnons", "method": {"name": "r²SCAN linear response, with a classical Monte Carlo", "program": "The DFT code and UppASD 6.0.2"}, "notes": ["These values belong to the calculated collinear order, which may well not be the real one, and another order would have others.", "The spins are turned slightly, with all the electrons free to relax, and the energy is mapped on E = −Σ J e·e over pairs of unit vectors, so a positive J favours parallel spins.", "The model leaves out anisotropy, which can hold a collinear order against a small gain.", "The Curie–Weiss temperature is much rougher than an ordering temperature, and can have the wrong sign where couplings compete.", "A coupling's neighbours are the number of such pairs that an atom of its first site has, on average.", "The values leave out spin–orbit coupling.", "The remaining notes are on the crystal's structure and ground state.", "Without a U, r²SCAN can turn an insulating oxide or halide with moments into a metal.", "The magnetic orders were compared without spin–orbit coupling, which is strong on Ir, and can change which is lowest.", "r²SCAN can give a metal moments that are too large, or that the real one lacks, and can choose the wrong order."], "caution": "Some of these results are doubtful; see the notes after them.", "structure": {"cell": {"a": 5.226, "c": 4.605}, "sites": [["Ag", "1a", 0, 0, 0], ["Ir", "2d", "1/3", "2/3", 0.5], ["O", "6k", 0.3734, 0, 0.2745]], "relaxed_in": "r²SCAN", "starting_structure": "a calculated one from the Alexandria database"}, "values": {"neel_temperature_K": null, "mean_field_temperature_K": null, "curie_weiss_temperature_K": 60, "model_keeps_the_order": false, "magnon_bandwidth_meV": null, "mean_spins_with_what_they_induce_μB": {"Ir": 1.34}, "chief_couplings": [{"pair": "Ir–Ir", "distance_Å": 3.02, "neighbours": 3, "spins": "33% opposed", "J_meV": 17.7}, {"pair": "Ir–Ir", "distance_Å": 4.61, "neighbours": 2, "spins": "parallel", "J_meV": 5.7}, {"pair": "Ir–Ir", "distance_Å": 5.23, "neighbours": 2, "spins": "parallel", "J_meV": -6.4}, {"pair": "Ir–Ir", "distance_Å": 5.23, "neighbours": 4, "spins": "opposed", "J_meV": -3.6}, {"pair": "Ir–Ir", "distance_Å": 5.51, "neighbours": 2, "spins": "opposed", "J_meV": 0.9}, {"pair": "Ir–Ir", "distance_Å": 5.51, "neighbours": 2, "spins": "parallel", "J_meV": 0.6}, {"pair": "Ir–Ir", "distance_Å": 5.51, "neighbours": 2, "spins": "parallel", "J_meV": -0.1}, {"pair": "Ir–Ir", "distance_Å": 6.03, "neighbours": 2, "spins": "opposed", "J_meV": -6.9}, {"pair": "Ir–Ir", "distance_Å": 6.03, "neighbours": 1, "spins": "opposed", "J_meV": -3.0}, {"pair": "Ir–Ir", "distance_Å": 6.97, "neighbours": 10, "spins": "80% opposed", "J_meV": -1.1}, {"pair": "Ir–Ir", "distance_Å": 6.97, "neighbours": 2, "spins": "parallel", "J_meV": -0.3}, {"pair": "Ir–Ir", "distance_Å": 9.22, "neighbours": 14, "spins": "29% opposed", "J_meV": {"from": -0.3, "to": 1.4}}]}, "ground_state": {"method": "r²SCAN", "program": "dft", "energy_above_hull_meV_per_atom": 54, "magnetic_order": "antiferromagnetic"}, "notes_on_the_results": {"notes": ["An oxide or a halide without a gap is often a false metal, whose couplings can be far from the real crystal's.", "In this calculation it is a metal. The moment on O (0.24 μB) counts as induced, and not as a spin. Induced moments are by Hirshfeld's partitioning.", "All of one atom's couplings add up to: Ir +46.4 meV. In such a sum each counts as positive where it favours this order. The model fades them out between 12 and 24 Å, and each sum is of the faded ones, though the chief couplings are given whole. Pairs that the crystal's symmetry relates have different couplings in this order, which no Heisenberg model on a rigid lattice would give. One cause may be that the order strains the cell, so that the pairs' lengths differ from those listed by up to 0.08 Å. The couplings are therefore averaged, and then add up to: Ir +60.3 meV. In the model, parallel spins lie 22 meV per spin above this order, with the structure held.", "In the model this order is stable against every small turn, so no spiral, canting or other order lies lower. That is for the averaged couplings. With those that were calculated, a small turn lowers this order's energy markedly, so a canted state or another order may lie lower.", "In a classical Monte Carlo (UppASD) it orders at 132 K, against 233 K in mean field. Couplings that oppose this order cancel 41% of those that favour it. The Monte Carlo's figure is sensitive to errors in that share.", "Magnons, by UppASD's linear spin-wave theory without anisotropy: their band is 166 meV wide, and long waves travel at 26 km/s in the fastest direction. The long waves' speed in the slowest direction couldn't be settled. But the long waves depend too much on distant couplings for that to be given as a value. The higher magnons would be broadened by the electrons' spin flips.", "Since the couplings that were calculated leave this order far from stable, neither its ordering temperatures nor its magnons count as values.", "The response is on a k-mesh of 448 points, with a smearing of 0.1 eV.", "A metal's distant couplings converge slowly. In our test on 142 metals of up to 16 atoms, by the force theorem, a k-mesh 1.5 times as fine, with the couplings faded out by 36 Å, changed the mean-field temperature by a median 1%. It changed those stiffnesses and magnon speeds that we would give as values by a median 3%, and one in ten by over 14%, and it reversed the order's stability against small turns in 9 of the metals.", "The remaining notes are on the crystal's structure and ground state.", "In its magnetic order, a distortion strains the crystal by up to 1.2% and shifts atoms by up to 0.01 Å, which is averaged out in the structure that is given."]}, "run_times": {"this_property": ["r²SCAN single point (18 atoms, 72 k-points, spin-polarised, light settings): 8 s on 16 vCPUs (AMD EPYC).", "r²SCAN single point with exchange couplings (18 atoms, 448 k-points, spin-polarised): 16 min on 16 vCPUs (Intel Xeon).", "UppASD, classical Heisenberg Monte Carlo temperature scan with the model's ground state and spin waves (4 spins and 2,126 couplings per cell, supercells of some thousands of spins): 8.2 min on 2 vCPUs (AMD EPYC).", "Together these used 4.6 vCPU-hours."]}}